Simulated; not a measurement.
{"material": "amorphous Sr₀.₈La₀.₂O₀.₈N₀.₂ on monolayer MoS₂", "family": "amorphous insulators on monolayer channels", "design": {"channel": "MoS2", "host": "Sr", "guest": "La", "share": 0.2, "nitrogen": 0.2}, "what": "one cell of amorphous Sr₀.₈La₀.₂O₀.₈N₀.₂", "formula": "La10Sr40N10O40", "method": "Quenched from the melt with the learned potential PET-MAD, which also gave the vibrations, and relaxed with its cell in r²SCAN (our DFT code). The gap with vibrations is from one snapshot, so its difference from the gap at rest is noisy. A gap is at Γ. It passes over one filled level for every 20 anions, and up to as many empty ones that are spread over fewer than ten atoms. The optical permittivity is from r²SCAN in VASP.", "check_against_measurements": {"summary": "This method failed its check, against 20 barriers for holes by photoemission on MoS₂ and WS₂ of one or more layers. A change of insulator was 1.31 eV off (root mean square), where 0.5 was allowed and predicting no change gives 1.28. The values were 1.0 eV off, and the worst, one each of TiO₂ and ZnO, 2.5 eV. Three changes of channel on silica were 0.95 eV off, against 0.57. Six conduction edges by internal photoemission were from 0.4 eV too low to 1.4 eV too high. These figures are from before hydrogen was tethered to the anions in the melt. The channel's gap, which the barrier for electrons subtracts, is unchecked, as are the density, the permittivity and the bonds.", "properties": {}}, "caveats": ["By our own rule, a cell is partly crystallised if its cations' strongest Bragg peak is over half a perfect crystal's. Glassy ones have 0.15 to 0.4 of it, and some lie between.", "The hybrid's gaps of these glasses can miss those of real films by about 2 eV either way. Silica's is 9.9 eV against a measured 8.9 (Afanas'ev and Stesmans, 2000)."], "quench_ps": 13.8, "partly_crystallised": false, "gap_ev": {"r2scan": 1.16, "hse06": 1.806, "dielectric_dependent_pbe0": 2.483, "dielectric_dependent_pbe0_with_vibrations": 2.37}, "cations": {"La": {"anions_around": 4.7, "median_bond_angstrom": 2.408}, "Sr": {"anions_around": 4.7, "median_bond_angstrom": 2.5}}, "largest_force_left_ev_angstrom": 0.043, "structure_from_learned_potential": {"lattice_angstrom": [[12.865, 0.0, 0.0], [0.0, 12.865, 0.0], [0.0, 0.0, 12.865]], "sites_fractional": [["La", 0.2764, 0.5684, 0.0657], ["La", 0.2142, 0.7988, 0.7928], ["La", 0.7978, 0.4261, 0.8603], ["Sr", 0.6451, 0.0786, 0.4616], ["Sr", 0.4015, 0.2121, 0.4735], ["Sr", 0.9107, 0.0605, 0.9434], ["O", 0.0602, 0.7845, 0.7074], ["Sr", 0.2582, 0.0828, 0.7634], ["O", 0.9648, 0.1983, 0.386], ["O", 0.5581, 0.1861, 0.601], ["O", 0.4179, 0.4141, 0.1722], ["N", 0.6748, 0.8792, 0.2575], ["O", 0.7899, 0.3858, 0.4887], ["La", 0.5117, 0.7332, 0.5625], ["Sr", 0.3102, 0.5382, 0.7895], ["O", 0.3109, 0.5414, 0.3922], ["O", 0.896, 0.2753, 0.9258], ["O", 0.3928, 0.44, 0.9252], ["Sr", 0.6249, 0.04, 0.1657], ["N", 0.0171, 0.9189, 0.0414], ["Sr", 0.7669, 0.5353, 0.6091], ["O", 0.1613, 0.4545, 0.1512], ["La", 0.1491, 0.0277, 0.0104], ["N", 0.9226, 0.7027, 0.216], ["Sr", 0.9821, 0.9728, 0.6951], ["O", 0.2814, 0.9233, 0.9268], ["Sr", 0.7493, 0.749, 0.3851], ["Sr", 0.2745, 0.3939, 0.2896], ["O", 0.9251, 0.4306, 0.1999], ["O", 0.5005, 0.362, 0.4055], ["O", 0.702, 0.2127, 0.2222], ["Sr", 0.0856, 0.1988, 0.2374], ["O", 0.2003, 0.7668, 0.4393], ["Sr", 0.3239, 0.71, 0.3052], ["N", 0.2141, 0.6549, 0.9133], ["Sr", 0.9089, 0.0067, 0.4293], ["Sr", 0.1312, 0.8682, 0.2574], ["Sr", 0.8828, 0.2365, 0.5598], ["O", 0.7448, 0.7464, 0.0392], ["O", 0.0778, 0.073, 0.8315], ["Sr", 0.5112, 0.3189, 0.8053], ["Sr", 0.0492, 0.7259, 0.0395], ["O", 0.1623, 0.5143, 0.682], ["O", 0.6612, 0.4247, 0.722], ["Sr", 0.3447, 0.8305, 0.0784], ["Sr", 0.7321, 0.2499, 0.0369], ["Sr", 0.617, 0.3509, 0.5496], ["Sr", 0.0255, 0.437, 0.5895], ["Sr", 0.4712, 0.0218, 0.6497], ["O", 0.0738, 0.978, 0.5177], ["Sr", 0.5253, 0.4958, 0.0402], ["O", 0.5018, 0.7059, 0.3848], ["N", 0.7094, 0.4509, 0.0179], ["Sr", 0.0221, 0.7651, 0.5202], ["N", 0.8029, 0.0694, 0.5727], ["O", 0.3232, 0.913, 0.7051], ["O", 0.4307, 0.6532, 0.1311], ["O", 0.0596, 0.5787, 0.4733], ["Sr", 0.8278, 0.3181, 0.314], ["Sr", 0.3248, 0.2818, 0.0161], ["Sr", 0.8508, 0.8698, 0.1492], ["Sr", 0.4876, 0.5247, 0.3239], ["N", 0.5326, 0.8787, 0.0282], ["O", 0.8279, 0.9682, 0.8035], ["O", 0.3309, 0.8917, 0.2582], ["O", 0.3469, 0.6841, 0.6743], ["La", 0.8238, 0.5809, 0.0988], ["Sr", 0.0323, 0.6009, 0.8023], ["Sr", 0.7032, 0.1101, 0.7467], ["Sr", 0.5032, 0.9012, 0.3502], ["O", 0.1934, 0.7059, 0.1634], ["O", 0.7508, 0.0263, 0.0303], ["O", 0.1555, 0.0404, 0.195], ["Sr", 0.7345, 0.8788, 0.6285], ["N", 0.5546, 0.9016, 0.5318], ["O", 0.6806, 0.6936, 0.5725], ["O", 0.6264, 0.2116, 0.8892], ["O", 0.9053, 0.4948, 0.7201], ["O", 0.861, 0.8397, 0.4924], ["Sr", 0.0576, 0.2559, 0.8259], ["La", 0.0162, 0.3895, 0.0554], ["La", 0.2295, 0.6092, 0.5363], ["Sr", 0.4509, 0.839, 0.8428], ["N", 0.586, 0.9517, 0.7933], ["O", 0.0482, 0.256, 0.642], ["O", 0.2945, 0.1043, 0.5783], ["O", 0.4405, 0.1553, 0.1073], ["N", 0.9477, 0.5346, 0.9701], ["O", 0.24, 0.2223, 0.3471], ["Sr", 0.3321, 0.08, 0.2421], ["La", 0.5964, 0.7605, 0.1396], ["O", 0.4907, 0.1001, 0.3473], ["La", 0.705, 0.8899, 0.919], ["Sr", 0.2533, 0.9243, 0.5284], ["Sr", 0.5257, 0.266, 0.2411], ["Sr", 0.4964, 0.08, 0.9432], ["Sr", 0.1323, 0.1633, 0.5025], ["Sr", 0.0436, 0.5724, 0.283], ["O", 0.1285, 0.2299, 0.0285], ["O", 0.3726, 0.1913, 0.8555]]}, "structure_after_r2scan": {"lattice_angstrom": [[13.03, 0.142, 0.227], [0.142, 12.931, -0.368], [0.227, -0.368, 12.669]], "sites_fractional": [["La", 0.2876, 0.5789, 0.0554], ["La", 0.2145, 0.792, 0.7745], ["La", 0.7704, 0.3927, 0.8374], ["Sr", 0.6343, 0.0796, 0.4798], ["Sr", 0.3905, 0.2178, 0.4841], ["Sr", 0.9055, 0.0309, 0.9469], ["O", 0.0613, 0.7662, 0.6958], ["Sr", 0.2464, 0.0786, 0.767], ["O", 0.9572, 0.19, 0.3897], ["O", 0.5333, 0.2006, 0.6087], ["O", 0.4637, 0.4354, 0.1878], ["N", 0.6927, 0.892, 0.2733], ["O", 0.7851, 0.3907, 0.49], ["La", 0.4969, 0.7475, 0.5528], ["Sr", 0.3119, 0.5355, 0.7841], ["O", 0.3281, 0.5483, 0.385], ["O", 0.8603, 0.2258, 0.8768], ["O", 0.3898, 0.4428, 0.9242], ["Sr", 0.6408, 0.0445, 0.1808], ["N", 0.0159, 0.9222, 0.0688], ["Sr", 0.7583, 0.5429, 0.615], ["O", 0.2047, 0.428, 0.123], ["La", 0.1425, 0.0305, 0.0061], ["N", 0.8831, 0.6755, 0.2459], ["Sr", 0.9641, 0.9368, 0.6858], ["O", 0.2783, 0.9245, 0.9353], ["Sr", 0.7527, 0.7507, 0.3961], ["Sr", 0.3036, 0.3953, 0.2808], ["O", 0.9798, 0.3831, 0.2107], ["O", 0.4877, 0.3653, 0.4178], ["O", 0.7089, 0.2233, 0.2211], ["Sr", 0.0843, 0.2212, 0.2516], ["O", 0.2222, 0.7537, 0.4679], ["Sr", 0.3233, 0.7139, 0.3054], ["N", 0.2287, 0.6679, 0.909], ["Sr", 0.8937, 1.0, 0.4304], ["Sr", 0.1304, 0.9083, 0.2643], ["Sr", 0.8725, 0.2398, 0.5631], ["O", 0.7395, 0.7433, 0.0421], ["O", 0.063, 0.0405, 0.8183], ["Sr", 0.4977, 0.3077, 0.787], ["Sr", 0.0755, 0.7332, 0.0352], ["O", 0.1594, 0.5099, 0.6849], ["O", 0.6438, 0.4301, 0.717], ["Sr", 0.3458, 0.8442, 0.0904], ["Sr", 0.7352, 0.2492, 0.034], ["Sr", 0.6133, 0.3487, 0.5457], ["Sr", 0.0254, 0.4352, 0.5856], ["Sr", 0.4655, 0.0373, 0.6734], ["O", 0.0801, 0.9597, 0.4586], ["Sr", 0.5369, 0.4907, 0.0314], ["O", 0.5075, 0.7225, 0.3646], ["N", 0.7277, 0.4484, 0.0066], ["Sr", 0.032, 0.7581, 0.5003], ["N", 0.7909, 0.0746, 0.5863], ["O", 0.3239, 0.9133, 0.7013], ["O", 0.4339, 0.6697, 0.1093], ["O", 0.0698, 0.5686, 0.4622], ["Sr", 0.8358, 0.3193, 0.3137], ["Sr", 0.3151, 0.2851, 0.0011], ["Sr", 0.8541, 0.844, 0.1634], ["Sr", 0.5075, 0.5298, 0.3428], ["N", 0.5324, 0.896, 0.0683], ["O", 0.8232, 0.9348, 0.8074], ["O", 0.3194, 0.9067, 0.2904], ["O", 0.3492, 0.6795, 0.6768], ["La", 0.8302, 0.5849, 0.0812], ["Sr", 0.025, 0.5964, 0.8022], ["Sr", 0.7261, 0.1071, 0.7809], ["Sr", 0.5036, 0.9158, 0.3497], ["O", 0.1926, 0.7123, 0.1723], ["O", 0.7253, 0.0504, 0.0061], ["O", 0.1711, 0.0652, 0.1815], ["Sr", 0.7138, 0.8804, 0.639], ["N", 0.5418, 0.9137, 0.5355], ["O", 0.6614, 0.6946, 0.5696], ["O", 0.6212, 0.2385, 0.8875], ["O", 0.8935, 0.4868, 0.7248], ["O", 0.8662, 0.8394, 0.5192], ["Sr", 0.0303, 0.2238, 0.8087], ["La", 0.0496, 0.3931, 0.0457], ["La", 0.2338, 0.597, 0.5353], ["Sr", 0.4343, 0.8422, 0.8413], ["N", 0.5778, 0.9489, 0.8058], ["O", 0.0397, 0.257, 0.6284], ["O", 0.2807, 0.1047, 0.5823], ["O", 0.4265, 0.1862, 0.1121], ["N", 0.9925, 0.5551, 0.9967], ["O", 0.2394, 0.236, 0.3564], ["Sr", 0.3378, 0.0939, 0.2439], ["La", 0.5953, 0.7646, 0.1571], ["O", 0.4974, 0.1099, 0.3466], ["La", 0.6879, 0.8878, 0.9287], ["Sr", 0.2666, 0.9268, 0.5108], ["Sr", 0.5332, 0.2721, 0.247], ["Sr", 0.5065, 0.0931, 0.9567], ["Sr", 0.1247, 0.1509, 0.4944], ["Sr", 0.0364, 0.5662, 0.2748], ["O", 0.1287, 0.2304, 0.9742], ["O", 0.3829, 0.1729, 0.8454]]}, "run_times": ["r²SCAN and HSE06 on the channel in our DFT code, 2 runs (3 to 12 atoms): 8 to 30 s each on 16 vCPUs (AMD EPYC, Intel Xeon).", "melt, quench and vibrations of the glass with PET-MAD, 6 runs (100 atoms): 963 to 1,903 s each on 4 vCPUs (AMD EPYC, Intel Xeon).", "r²SCAN relaxation of the glass in our DFT code, 6 runs (100 atoms): 380 to 931 s each on 16 vCPUs (AMD EPYC, Intel Xeon).", "levels of the glass in our DFT code, once with HSE06 and twice with dielectric-dependent PBE0, 6 runs (100 atoms): 345 to 885 s each on 16 vCPUs (AMD EPYC, Intel Xeon).", "melt and quench of the film with PET-MAD, 16 runs (122 atoms): 843 to 2,478 s each on 4 vCPUs (AMD EPYC, Intel Xeon).", "relaxation of the sheet on the film with PET-MAD and D3, 16 runs (158 atoms): 174 to 564 s each on 4 vCPUs (AMD EPYC, Intel Xeon).", "r²SCAN+rVV10 relaxation of the stack in our DFT code, 16 runs (158 atoms): 90 to 187 s each on 16 vCPUs (AMD EPYC, Intel Xeon)."]}